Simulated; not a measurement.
{"formula": "Y2Ru12Si7", "space_group": "P-6", "property": "orbital make-up of the electronic states", "method": {"name": "r²SCAN, with Löwdin's projections of the states", "program": "our DFT code", "known_error": "In our tests on 61 crystals, our DFT code and VASP agreed within 0.05 eV on a centre and 1 point on a share nine times in ten, but another choice of orbitals often changes a share by 10 to 60% of itself, and typically moves a centre by 0.1 eV, or by 0.3 for an early metal's d and 0.7 for a metal's p."}, "notes": ["Our DFT code projects the states on free atoms' orbitals, made orthogonal by Löwdin's method, and our own script averages over energy, so counts and shares are approximate.", "A shell's centre is the mean energy of the middle 80% of its filled states, over all its element's atoms, and its marks are the means around their 10% and 90% points. Its count includes its share of the bonds, so a formally empty shell has one too.", "Energies are from the Fermi level, and states are counted down to −12 eV, or −17 for Y 4d and Si 3p. A shell may have gaps between its marks, so its centre is a mean and needn't be a level. Weight in a distant band can pull a mark far out, and the centre too.", "Densities of states are of both spins, and are converged to about 5%, except beside narrow peaks and in dips. Those at the Fermi level are averaged over about 0.1 eV, so beside a steep edge they take in its tail.", "The rest of the states lies in shells that aren't named, such as most elements' outer s, or in no orbital, as between the atoms. Most metals' empty p shells aren't projected on, so their neighbours' counts and shares take in part of that weight.", "The d shell of Y is wide enough to take in part of the neighbours' states, so its weight in the filled states and at the Fermi level can be too high."], "values": {"filled_shells": {"Y 4d": {"electrons_per_atom": 2.0, "centre_eV": -2.51, "lower_mark_eV": -7.1, "upper_mark_eV": -0.4}, "Ru 4d": {"electrons_per_atom": 7.4, "centre_eV": -2.56, "lower_mark_eV": -5.3, "upper_mark_eV": -0.5}, "Si 3p": {"electrons_per_atom": 2.7, "centre_eV": -3.9, "lower_mark_eV": -5.7, "upper_mark_eV": -1.3}}, "states_at_the_fermi_level_per_eV_per_atom": 0.9, "mean_states_per_eV_per_atom_in_ranges_from_the_fermi_level": {"−1.5 to 0 eV": 1.08, "−0.3 to 0 eV": 0.94, "0 to 0.3 eV": 0.77, "0 to 1.5 eV": 0.45}, "shares_at_the_fermi_level_percent": {"Ru 4d": 82, "Si 3p": 7, "Y 4d": 5, "the rest": 6}, "states_at_the_fermi_level_per_eV_per_atom_of_its_element": {"Y 4d": 0.47, "Ru 4d": 1.28, "Si 3p": 0.19}}, "structure": {"cell": {"a": 9.531, "c": 3.929}, "sites": [["Y", "1a", 0, 0, 0], ["Y", "1d", "1/3", "2/3", 0.5], ["Ru", "3j", 0.0966, 0.3901, 0], ["Ru", "3j", 0.3907, 0.2091, 0], ["Ru", "3k", 0.0498, 0.7644, 0.5], ["Ru", "3k", 0.5566, 0.1257, 0.5], ["Si", "1e", "2/3", "1/3", 0], ["Si", "3j", 0.0721, 0.6245, 0], ["Si", "3k", 0.2699, 0.0423, 0.5]], "relaxed_in": "r²SCAN", "starting_structure": "a calculated one from the Alexandria database"}, "ground_state": {"method": "r²SCAN", "program": "our DFT code", "energy_above_hull_meV_per_atom": 40, "magnetic_order": "none"}, "notes_on_the_results": {"notes": ["Within 1.5 eV of the Fermi level the density of states, per eV and atom and averaged over about 0.1 eV, is highest (1.31) at −1.00 eV. Within 1.5 eV of the Fermi level it is lowest (0.29) at +0.95 eV."]}, "run_times": {"this_property": ["Our DFT code, r²SCAN single point with density of states (21 atoms, 225 k-points, 1,088-point k-mesh for the density of states): 1.9 min on 16 vCPUs (Intel Xeon)."]}}